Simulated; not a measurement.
{"formula": "GdHS", "space_group": "P6_3/mmc", "property": "refractive index and optical absorption", "method": {"name": "r²SCAN by independent particles, moved to HSE06's gap, without excitons, local fields, phonons or spin–orbit coupling", "program": "dft", "known_error": "We have no test on magnets, and in our tests on 54 other crystals with direct gaps over 1.2 eV, it missed the refractive index measured below the gap by 3% on average."}, "notes": ["In a magnet one shift for all transitions is crude, and those within an ion's own shell, which colour many such crystals, are missing. r²SCAN misplaces the f levels of Gd, so the transitions from or to them are unreliable.", "The onsets share the error of HSE06's gap. In our tests on 150 semiconductors to which it gave 1 to 4 eV, HSE06 missed the measured gap by 0.3 eV on average, and was up to about 1 eV too narrow in ionic ones.", "The remaining notes are on the crystal's structure and ground state.", "The gap in r²SCAN is typically 20 to 30% too narrow, by our tests.", "r²SCAN can choose the wrong magnetic order, or give one to a crystal that really has none."], "caution": "Some of these results are doubtful; see the notes after them.", "values": {"refractive_index_at_long_wavelengths": 2.6, "electronic_permittivity": 6.77, "refractive_index_at_589_nm": 2.75, "refractive_index_at_589_nm_by_polarisation": {"across c": 2.78, "along c": 2.69}, "birefringence_at_long_wavelengths": 0.073, "birefringence_at_589_nm": 0.095, "abbe_number": 14, "onset_of_direct_absorption_at_1_per_μm_eV": 3.27, "onset_above_band_gap_eV": 0.41, "onset_of_direct_absorption_at_10_per_μm_eV": 3.78, "direct_absorption_at_589_nm_per_μm": 0, "efficiency_of_an_ideal_solar_cell_0.5_μm_thick_by_direct_absorption_percent": 2.1}, "structure": {"cell": {"a": 3.815, "c": 7.461}, "sites": [["Gd", "2c", "1/3", "2/3", 0.25], ["H", "2d", "1/3", "2/3", 0.75], ["S", "2a", 0, 0, 0]], "relaxed_in": "r²SCAN", "starting_structure": "a guess, made by putting other elements into a structure that a learned potential had relaxed, and scaling its cell"}, "ground_state": {"method": "r²SCAN", "program": "dft", "energy_above_hull_meV_per_atom": 0, "magnetic_order": "antiferromagnetic"}, "notes_on_the_results": {"notes": ["Every transition is moved up by 0.55 eV, which makes the least direct gap 2.86 eV, as in HSE06. That is also its band gap.", "The transition across r²SCAN's least direct gap is forbidden or nearly so: its Kane energy 2|p|²/m is under 0.01 eV. The first transition at that point whose mean Kane energy is 1 eV or more lies 0.41 eV higher.", "Direct absorption that is under 1 per μm, but can still matter in a thick piece, begins at the least direct gap of 2.86 eV.", "Some polarisation reaches 1 per μm at 3.25 eV, and at 3.73 eV all of them do, a spread of 0.48 eV. By axis, it is first reached at 3.26 eV across c and 3.73 eV along c.", "Up to 10 eV, the mean ε₂, smoothed by 0.1 eV, has peaks of 7.9 at 4.7 eV and 14 at 6.7 eV.", "Sunlight (AM1.5G) offers 2.6 mA/cm² above the band gap of 2.86 eV, of which a film 500 nm thick on a mirror, with no reflection at its front, absorbs 0.9. With only the radiative loss of a perfect absorber with that gap, a film's efficiency would be 2.1%.", "The order of its spins splits polarisations that the given structure makes alike, so the spread of the onsets is unsure, and the birefringence may owe something to that order."]}, "run_times": {"this_property": ["HSE06 single point with band energies (12 atoms, 54 k-points, bands at 3 k-points, spin-polarised): 41 s on 16 vCPUs (Intel Xeon).", "r²SCAN single point with independent-particle optics (12 atoms, 250 k-points, 138 bands, k·p interpolation between the k-points, spin-polarised): 89 s on 16 vCPUs (Intel Xeon).", "r²SCAN single point with independent-particle optics (12 atoms, 250 k-points, 1 k-point for the optics, 67 empty bands, spin-polarised): 32 s on 16 vCPUs (Intel Xeon).", "Together these used 43 vCPU-minutes."]}}